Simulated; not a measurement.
{"formula": "CoPaTe2", "space_group": "P1", "property": "band gap", "method": {"name": "HSE06, without phonons or spin–orbit coupling, but for the values that name the coupling", "program": "dft", "known_error": "In our three tests on gaps that end in an empty f level, HSE06 without spin–orbit coupling lay 0 to 1.1 eV above the measured optical gap."}, "notes": ["If this gap lies between the filled and the empty d levels of Co, HSE06 may overstate it, since in pyrite it sets such levels over 1 eV farther apart than GW does (Zhang and Jiang, 2021, Front. Chem. 9, 747972).", "HSE06's band edges were sought on its k-mesh, at points where the ground state's bands lie at or near their edges, and where its own levels pointed to a narrower gap. So a place that symmetry doesn't fix is usually taken from those bands, and is only rough.", "The change that spin–orbit coupling makes to the gap is from HSE06 made self-consistent with it.", "Coordinates of k are in the reciprocal axes of the conventional cell.", "The remaining notes are on the crystal's structure and ground state.", "Few compounds of Pa have been made, so a missing competing phase is likelier than usual.", "The ground state's two gaps alone don't show whether spin–orbit coupling has inverted the bands.", "r²SCAN puts the magnetic metals Cr, Fe and Co too low in energy beside many of their compounds, so this crystal's energy above the hull may be too high."], "values": {"band_gap_eV": 0.97, "gap_type": "indirect", "valence_top_at": "near k = (0.13, 0.08, 0.08)", "conduction_bottom_at": "near k = (−0.2, 0.49, 0.12)", "least_direct_gap_eV": 1.13, "least_direct_gap_at": "near k = (0.13, 0.08, 0.08)", "band_gap_with_spin_orbit_eV": 0.74, "least_direct_gap_with_spin_orbit_eV": 0.87}, "structure": {"cell": {"a": 4.043, "b": 4.133, "c": 6.566, "alpha": 73.64, "beta": 83.33, "gamma": 87.28}, "sites": [["Co", "1a", 0, 0, 0], ["Pa", "1a", 0.667, 0.3018, 0.1308], ["Te", "1a", 0.1388, 0.6406, 0.3649], ["Te", "1a", 0.5563, 0.9589, 0.7602]], "relaxed_in": "r²SCAN+rVV10", "starting_structure": "a calculated one from the Alexandria database"}, "ground_state": {"method": "r²SCAN+rVV10", "program": "dft", "energy_above_hull_meV_per_atom": 101, "band_gap_eV": 0.53, "band_gap_with_spin_orbit_eV": 0.35, "magnetic_order": "none"}, "run_times": {"this_property": ["HSE06 single point with band energies, 2 runs (4 atoms, bands at 13 k-points): 3.0 min (150 k-points) and 4.0 min (126 k-points) on 16 vCPUs (Intel Xeon).", "HSE06 single point, 2 runs (4 atoms): 63 s (150 k-points) and 70 s (126 k-points) on 16 vCPUs (Intel Xeon).", "HSE06+SOC single point with band energies (4 atoms, 126 k-points, bands at 4 k-points): 12 min on 16 vCPUs (Intel Xeon).", "Together these used 5.6 vCPU-hours."]}}